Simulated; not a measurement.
{"formula": "Ba3WN4", "space_group": "Pmn2_1", "property": "electric field gradients and quadrupole couplings", "method": {"name": "r²SCAN", "program": "dft", "known_error": "In our tests on 74 crystals, 83 quadrupole couplings of various elements lay typically 10% from the measured ones, and within 25% four times in five, though small ones can be far off."}, "notes": ["The gradients are for atoms at rest. Vzz is the tensor's principal value of largest size. A coupling is the size of eQVzz/h, for the isotope's tabulated quadrupole moment Q (Stone, IAEA, INDC(NDS)-0833, 2021). A site's number counts its element's sites in the structure's order.", "Spin–orbit coupling is left out, which can move the gradients at and beside W. In our tests it moved some heavy elements' by next to nothing, and Bi's in Bi₂Se₃ by over half.", "We haven't compared a gradient at W with measurement, so the known error doesn't cover it.", "The remaining notes are on the crystal's structure and ground state.", "The gap in r²SCAN is typically 20 to 30% too narrow, by our tests."], "caution": "Some of these results are doubtful; see the notes after them.", "values": {"sites": {"Ba1": {"Vzz_1e21_V_per_m2": -5.96, "asymmetry": 0.67, "isotope": "137Ba", "quadrupole_coupling_size_MHz": 34.0, "highest_NQR_line_MHz": 18.2}, "Ba2": {"Vzz_1e21_V_per_m2": -7.84, "asymmetry": 0.13, "isotope": "137Ba", "quadrupole_coupling_size_MHz": 44.8, "highest_NQR_line_MHz": 22.4}, "W": {"Vzz_1e21_V_per_m2": 15.6, "asymmetry": 0.36}, "N1": {"Vzz_1e21_V_per_m2": 1.81, "asymmetry": 0.75, "Vzz_axis": "at 83° to its shortest bond (to W)", "isotope": "14N", "quadrupole_coupling_size_MHz": 0.897, "highest_NQR_line_MHz": 0.841}, "N2": {"Vzz_1e21_V_per_m2": 0.68, "asymmetry": 0.07, "Vzz_axis": "along b", "isotope": "14N", "quadrupole_coupling_size_MHz": 0.337, "highest_NQR_line_MHz": 0.259}, "N3": {"Vzz_1e21_V_per_m2": 1.78, "asymmetry": 0.88, "Vzz_axis": "at 77° to its shortest bond (to W)", "isotope": "14N", "quadrupole_coupling_size_MHz": 0.881, "highest_NQR_line_MHz": 0.856}}}, "structure": {"cell": {"a": 8.183, "b": 7.237, "c": 6.039}, "sites": [["Ba", "2a", 0, 0.1345, 0], ["Ba", "4b", 0.2407, 0.325, 0.4982], ["W", "2a", 0, 0.8176, 0.4702], ["N", "2a", 0, 0.07, 0.5475], ["N", "2a", 0, 0.8111, 0.1608], ["N", "4b", 0.1936, 0.6962, 0.5581]], "relaxed_in": "r²SCAN", "starting_structure": "a calculated one from the Alexandria database"}, "ground_state": {"method": "r²SCAN", "program": "dft", "energy_above_hull_meV_per_atom": 84, "magnetic_order": "none"}, "notes_on_the_results": {"notes": ["By Löwdin's projections, N1's p orbital along the axis of Vzz holds 1.37 electrons, and the two across it 1.41 each on average; N2's p orbital along the axis of Vzz holds 1.38 electrons, and the two across it 1.38 each on average; N3's p orbital along the axis of Vzz holds 1.37 electrons, and the two across it 1.41 each on average. These counts move charge from anions to cations, so they compare only between sites with like neighbours, and to about 0.03 electron. In our tests an imbalance of under 0.2 electron followed the gradient poorly.", "Where the asymmetry is near 1, Vzz's sign and axis say little.", "The remaining notes are on the crystal's structure and ground state.", "The crystal lies 84 meV per atom above another structure of this formula, one from the Materials Project in space group Pbca."]}, "run_times": {"this_property": ["r²SCAN single point with electric field gradients (16 atoms, 120 k-points): 61 s on 4 vCPUs (Intel Xeon).", "r²SCAN single point (16 atoms, 120 k-points): 61 s on 4 vCPUs (Intel Xeon).", "Together these used 8.1 vCPU-minutes."]}}